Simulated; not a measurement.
{"formula": "Ag4Au3In", "space_group": "C2/m", "property": "optical response and colour of a metal", "method": {"name": "r²SCAN", "program": "dft", "known_error": "In our tests on 21 metals, its reflectance near 633 nm missed the measured one by 4 percentage points in the median, but by 19 to 28 in copper, TiN and AuAl₂, and in an earlier test by 38 in VN."}, "notes": ["The spectrum is that of independent particles, without local fields or spin–orbit coupling. The free electrons' damping isn't calculated, but taken as 0.1 eV. The transitions between bands are smeared by 0.1 eV, and their lifetimes, which would smooth peaks and dips, are left out.", "A reflectance is a flat surface's at normal incidence, and the colour is that of its mirror reflection in daylight. They and ε are means over polarisations. The film is free-standing and has that mean ε, and the sunlight is AM1.5G. The sphere is far smaller than the wavelength, and a value for a range is a mean over photon energy.", "r²SCAN puts the filled d bands of Ag and Au too high, so any transitions from them begin too low, in a true metal by some tenths of an eV.", "The lowest plasmon is taken as the first energy at which ε₁ rises through zero with an ε₂ under 2, or under 5 if that zero is sharp."], "structure": {"cell": {"a": 19.161, "b": 3.024, "c": 4.957, "beta": 92.89}, "sites": [["Ag", "4i", 0.1273, 0, 0.3768], ["Ag", "4i", 0.3733, 0, 0.1221], ["Au", "2a", 0, 0, 0], ["Au", "4i", 0.2498, 0, 0.7503], ["In", "2d", 0, 0.5, 0.5]], "relaxed_in": "r²SCAN", "starting_structure": "a calculated one from the Alexandria database"}, "values": {"unscreened_plasma_energy_of_free_electrons_eV": 7.66, "least_unscreened_plasma_energy_over_polarisations_eV": 7.16, "polarisation_of_plasmon_and_onset": "in the direction in which the crystal conducts best", "lowest_plasmon_eV": null, "interband_onset_eV": null, "reflectance_percent": {"450 nm": 62, "550 nm": 77, "633 nm": 85, "650 nm": 86}, "permittivity_at_633_nm": {"ε1": -18, "ε2": 6.5}, "interband_ε2": {"0.5 eV": 93, "0.75 eV": 39, "1 eV": 19, "1.25 eV": 15, "1.5 eV": 11, "2 eV": 5.4, "3 eV": 5.7, "5 eV": 3.7}, "plasmonic_quality_−ε1/ε2_at_633_nm": 2.7, "colour_CIELAB": {"L*": 91, "a*": 1, "b*": 13, "C*": 13}, "sunlight_absorbed_by_an_opaque_piece_percent": 18, "daylight_through_a_10_nm_film_percent": 43, "width_of_hyperbolic_range_eV": 0.0, "absorption_of_a_small_sphere_in_water_um2_per_um3": {"400 to 700 nm": 27, "700 to 1350 nm": 1.7}, "mean_interband_ε2_from_800_to_2500_nm": 30}, "ground_state": {"method": "r²SCAN", "program": "dft", "energy_above_hull_meV_per_atom": 54, "magnetic_order": "none"}, "notes_on_the_results": {"notes": ["The free electrons' plasma energy is 7.66 eV (8.0 along b, 7.8 at 24° from c and 7.2 at 27° from a). The plasmon is given for light polarised in the direction in which the crystal conducts best. That polarisation's ε₁ first rises through zero at 7.38 eV, but with an ε₂ of 2.7 that is too damped to count as a plasmon. With such a loss a zero counts only if its width is under a fifth of its energy, and this one's width is more than that energy. That polarisation has no plasmon up to 22 eV.", "For light polarised in the direction in which the crystal conducts best, the ε₂ of the transitions between bands is already over 1 at 0.3 eV, the lowest energy that is looked at, so no onset is given.", "At 633 nm, depending on the polarisation, the reflectance runs from 81 to 88%, a contrast of 7 points.", "The absorption of a small sphere of it in water has no strong, clear peak between 0.5 and 5 eV, but rises to 95 μm² per μm³ by 5 eV. The sphere's plasmon needs ε₁ near −3.5 and a small ε₂.", "From 6.06 eV to 7.47 eV, ε₁ is negative for one polarisation and positive for another. But to count as hyperbolic it has to be larger in size than ε₂ in both, and no such range is 0.05 eV wide. Within that stretch it comes nearest at 6.96 eV, where ε is −0.25 + 3.0i at 4° from c and 0.21 + 3.2i nearly perpendicular to the bc plane."]}, "run_times": {"this_property": ["r²SCAN single point with independent-particle optics (8 atoms, 450 k-points, 225-point k-mesh for the optics, 118 bands, k·p interpolation between the k-points): 95 s on 4 vCPUs (AMD EPYC)."]}}